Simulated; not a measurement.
{"formula": "CaMg2P2", "space_group": "P-3m1", "property": "lattice thermal conductivity", "of": {"temperature_K": 300}, "method": {"name": "the phonons' Boltzmann equation with three-phonon, four-phonon and isotope scattering, and wave-like tunnelling between branches, on forces from r²SCAN", "program": "The DFT code, phono3py 4.13 and FourPhonon 1.3, with our own scripts for the force constants", "known_error": "In our test of r²SCAN near 300 K on 44 crystals that are bonded in three dimensions, it lay typically 13% above single crystals' measured values and 50% above polycrystals', and one in ten was off by a factor of 2."}, "notes": ["The crystal is taken as perfectly ordered, and any mixing of its elements on one kind of site, as in a solid solution, would usually lower the conductivity, and greatly if their masses differ widely.", "The conductivity is a mean over directions, for the perfect lattice as it is at 0 K, whether or not that survives to this temperature.", "The force constants were fitted to the forces in 114 randomly displaced supercells, with Born charges found by perturbation theory with r²SCAN.", "The strongest bonds set the cubic forces' share, which says little of a loosely held atom.", "The carriers' medians are weighted by the heat that each mode carries, and that of the free path needn't be the product of the other two. These medians follow whichever modes still carry the heat, so more scattering can raise them.", "Branches are counted from the lowest at each wavevector.", "The phonons' mesh has 2,601 wavevectors, and a listed mode's share of the heat is that of all its equivalent wavevectors together. The modes nearest Γ also stand for the longer waves that the mesh misses, so their shares, and those of the lowest frequencies, depend on the mesh.", "Tunnelling between branches is in the conductivity, and is left out of the shares of the heat and of the medians.", "The grains' walls are taken to scatter every phonon. The values by axis within one grain have the bulk crystal's tunnelling.", "Wavevectors q are in the reciprocal axes of the conventional cell.", "The remaining notes are on the crystal's structure and ground state.", "The gap in r²SCAN is typically 20 to 30% too narrow, by our tests."], "structure": {"cell": {"a": 4.231, "c": 6.948}, "sites": [["Ca", "1a", 0, 0, 0], ["Mg", "2d", "1/3", "2/3", 0.3651], ["P", "2d", "1/3", "2/3", 0.7463]], "relaxed_in": "r²SCAN", "starting_structure": "a calculated one, made by putting other elements into a structure from the Materials Project or the Crystallography Open Database and relaxing it with the learned potential PET-OMat"}, "values": {"conductivity_W_per_m_K": 8.3, "conductivity_by_axis_W_per_m_K": {"a": 8.7, "b": 8.7, "c": 7.6}, "isotopically_pure_conductivity_W_per_m_K": 8.5, "conductivity_in_100_nm_grains_W_per_m_K": 5.7, "conductivity_by_axis_within_one_100_nm_grain_W_per_m_K": {"a": 6.0, "b": 6.0, "c": 5.0}, "frequency_below_which_heat_is_carried_in_100_nm_grains_cm-1": {"50%": 119, "90%": 214}, "percent_of_heat_by_the_lowest_three_branches_in_100_nm_grains": 70, "lattice_thermal_diffusivity_mm2_per_s": 4.8, "isochoric_heat_capacity_MJ_per_m3_K": 1.72, "heat_carriers": {"median_free_path_nm": 29, "median_speed_km_per_s": 3.9, "median_lifetime_ps": 7.0, "percent_of_heat_capacity_that_carries_half_the_heat": 2.0}, "frequency_below_which_heat_is_carried_cm-1": {"50%": 100, "90%": 203}, "percent_of_heat_by_frequency_cm-1": {"0 to 25": 5, "25 to 50": 16, "50 to 75": 13, "75 to 100": 15, "100 to 125": 18, "125 to 150": 13, "150 to 175": 6, "175 to 200": 3, "200 to 225": 6, "225 to 250": 1, "over 250": 4}, "percent_of_heat_by_branch": {"1": 24, "2": 27, "3": 27, "4": 4, "5": 5, "6": 3, "7 to 15": 10}, "modes_that_carry_the_most_heat": [{"branch": 3, "at": "q = (1/17, 0, 0)", "equivalent_wavevectors": 6, "frequency_cm-1": 39, "speed_km_per_s": 7.3, "lifetime_ps": 42, "percent_of_heat": 4.2}, {"branch": 2, "at": "q = (1/17, 0, 1/9)", "equivalent_wavevectors": 6, "frequency_cm-1": 34, "speed_km_per_s": 4.4, "lifetime_ps": 80, "percent_of_heat": 2.7}, {"branch": 1, "at": "q = (1/17, 0, 0)", "equivalent_wavevectors": 6, "frequency_cm-1": 23, "speed_km_per_s": 4.2, "lifetime_ps": 66, "percent_of_heat": 2.2}, {"branch": 3, "at": "q = (0, 0, 1/9)", "equivalent_wavevectors": 2, "frequency_cm-1": 36, "speed_km_per_s": 6.7, "lifetime_ps": 68, "percent_of_heat": 2.2}, {"branch": 1, "at": "q = (1/17, 0, 1/9)", "equivalent_wavevectors": 6, "frequency_cm-1": 32, "speed_km_per_s": 4.2, "lifetime_ps": 60, "percent_of_heat": 1.8}, {"branch": 3, "at": "q = (0, 1/17, 1/9)", "equivalent_wavevectors": 6, "frequency_cm-1": 55, "speed_km_per_s": 7.1, "lifetime_ps": 19, "percent_of_heat": 1.6}, {"branch": 1, "at": "q = (0, 1/17, 1/9)", "equivalent_wavevectors": 6, "frequency_cm-1": 32, "speed_km_per_s": 4.2, "lifetime_ps": 49, "percent_of_heat": 1.5}, {"branch": 2, "at": "q = (1/17, 0, 0)", "equivalent_wavevectors": 6, "frequency_cm-1": 25, "speed_km_per_s": 4.6, "lifetime_ps": 33, "percent_of_heat": 1.4}], "heat_capacity_weighted_anharmonic_linewidth_percent_of_frequency": 1.1, "cubic_forces_at_classical_thermal_displacements_percent_of_harmonic": 18, "four_phonon_percent_of_heat_carrying_phonons_scattering": 6, "tunnelling_percent_of_conductivity": 1}, "ground_state": {"method": "r²SCAN", "program": "dft", "energy_above_hull_meV_per_atom": 0, "magnetic_order": "none"}, "notes_on_the_results": {"notes": ["The conductivity would be 7% higher without four-phonon scattering, and 1% lower in the relaxation-time approximation.", "Our own correction for the longest sound waves, which phono3py's mesh samples poorly, gives 8% of the conductivity.", "By the fitted force constants, the lowest optical mode at Γ is 167 cm⁻¹, moving the atoms mostly perpendicular to c, with 73% of its kinetic energy on Ca, 15% on Mg and 12% on P; and the lowest mode of the waves that double the cell, at A, is 99 cm⁻¹, moving the atoms mostly perpendicular to c, with 52% of its kinetic energy on P and 48% on Mg.", "A separate calculation of its harmonic spectrum, by frozen waves, found no imaginary mode at its own wavevectors."]}, "run_times": {"this_property": ["Drawing of randomly displaced supercells: 1 s on 4 vCPUs (AMD EPYC).", "r²SCAN single point, 106 runs: from 8 s (20 atoms, 12 k-points) to 23 s (30 atoms, 12 k-points) on 4 vCPUs (AMD EPYC), summing to 27 min.", "r²SCAN single point, 12 runs (30 atoms): from 7 s (16 k-points) to 16 s (36 k-points) on 16 vCPUs, summing to 2.1 min.", "r²SCAN DFPT permittivity and Born charges with their ground state (5 atoms, 196 k-points, further k-points of its own for the field's response): 38 s on 4 vCPUs (AMD EPYC).", "phono3py and FourPhonon, phonon Boltzmann transport with three-phonon scattering and randomly sampled four-phonon processes, after a fit of force constants to given forces (5 atoms, 2,601 three-phonon q-points): 2.8 min on 16 vCPUs (Intel Xeon).", "Together these used 3.2 vCPU-hours."]}}